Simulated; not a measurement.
{"formula": "Rh2MnSb", "space_group": "Fm-3m", "property": "plasma frequency and Fermi velocity", "method": {"name": "r²SCAN", "program": "The DFT code and BoltzTraP2 26.3.1", "known_error": "In our tests on 28 metals, its plasma frequencies missed the measured ones by 13% in the median and were mostly too high, most of all in the magnets Fe and FeSn, at 1.7 and 2.6 times the measured."}, "notes": ["BoltzTraP2 interpolated the bands from 120 irreducible k-points. The sums over the Fermi surface are at 300 K, without spin–orbit coupling. The plasma frequency is Drude's, unscreened. All electrons are taken to have one mean free path λ, which isn't calculated. Correlations that make electrons heavier are left out.", "These are the figures of the magnetic order that is given, and can change much with that order.", "The remaining notes are on the crystal's structure and ground state.", "r²SCAN can give a metal moments that are too large, or that the real one lacks, and can choose the wrong order."], "caution": "The crystal's structure or ground state is in some doubt; see the notes after the results.", "values": {"plasma_frequency_eV": 5.5, "rms_fermi_velocity_1e5_m_per_s": 5.63, "resistivity_times_mean_free_path_1e-16_ohm_m2": 11.1, "spin_polarisation_of_current_percent": 77}, "structure": {"cell": {"a": 6.281}, "sites": [["Rh", "8c", 0.25, 0.25, 0.25], ["Mn", "4a", 0, 0, 0], ["Sb", "4b", 0.5, 0.5, 0.5]], "relaxed_in": "r²SCAN", "starting_structure": "a calculated one from the Alexandria database"}, "ground_state": {"method": "r²SCAN", "program": "dft", "energy_above_hull_meV_per_atom": 61, "magnetic_order": "ferromagnetic"}, "notes_on_the_results": {"notes": ["The mean plasma frequency is 5.17 eV for the majority spin and 1.88 eV for the minority spin, which add in squares. In these sums the two spins have 0.22 and 0.34 states per eV and atom, with root-mean-square velocities of 8.42 and 2.47 × 10⁵ m/s. With one relaxation time, the current's spin polarisation is 77%, in favour of the majority spin.", "The remaining notes are on the crystal's structure and ground state.", "Another structure of this formula, one from Alexandria in space group I4/mmm, lies 32 meV per atom below the crystal."]}, "run_times": {"this_property": ["r²SCAN single point with band energies, 2 runs (4 atoms, 15×15×15 k-mesh, spin-polarised): 17 s (bands at 56 k-points) and 19 s (bands at 120 k-points) on 4 vCPUs (Intel Xeon).", "r²SCAN single point with band energies (4 atoms, 15×15×15 k-mesh, bands at 320 k-points, spin-polarised): 5 s on 16 vCPUs (AMD EPYC).", "BoltzTraP2, band interpolation and Boltzmann transport, 2 runs (4 atoms, 9 bands): 10 s (120 irreducible k-points) and 12 s (56 irreducible k-points) on 4 vCPUs (AMD EPYC).", "Together these used 5.2 vCPU-minutes."]}}